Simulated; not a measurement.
{"property": "core-level binding energies and their shifts (XPS)", "surface": "hydroxylated monoclinic HfO₂(-111), with 2.3 terminal OH and 2.3 bridging OH per nm²", "species": "AsH3 (arsine), adsorbed whole. Its As is bonded to 1 Hf of the surface.", "structure_from": "r²SCAN+rVV10 in our DFT code relaxed it, after a search with a learned potential. It's the lowest structure found in which the adsorbate stays whole, and its reactions, which may lead lower, weren't searched for. In that functional it lies at -0.68 eV from the clean slab and the free adsorbate.", "series": ["Core levels after adsorption of the hydrides of Ge, As, Se and Br on hydroxylated monoclinic HfO₂(-111), with 2.3 terminal OH and 2.3 bridging OH per nm², changing the element", "Core levels after adsorption of the hydrides of group 15 on hydroxylated monoclinic HfO₂(-111), with 2.3 terminal OH and 2.3 bridging OH per nm², changing the element", "Core levels after adsorption of the compounds MH3 on hydroxylated monoclinic HfO₂(-111), with 2.3 terminal OH and 2.3 bridging OH per nm², changing the central atom M", "Core levels after adsorption of AsH3 on hydroxylated crystalline oxides, changing the oxide", "Core levels after adsorption of AsH3 on hydroxylated HfO₂, changing its form and face", "Core levels after adsorption of AsH3 on the metals, nitrides and oxides that meet in selective deposition, changing the surface", "Core levels after adsorption of AsH3 on monoclinic HfO₂(-111), changing how the surface is ended"], "slab": "The slab was cut from the bulk crystal, with 3 trilayers, of which the lowest is held. Water was split on it, at places that were sought with the learned potential PET-MAD and ranked in r²SCAN+rVV10. Its back has the same ending, which is held too. Here its cell has 15 H, 78 O, 36 Hf and As in all, on 1.31 nm², which makes 0.76 of the added species per nm². A terminal OH can lean over to bridge two Hf at almost no change of energy, so an adsorbate can move it. On the like face of ZrO₂ every OH is bridging.", "definition": "A binding energy is the energy that takes one electron out of that atom's core shell, with the other electrons relaxed and the nuclei held, as in the main line of an X-ray photoelectron spectrum (XPS). It counts from the clean face's vacuum level, with the substrate's own lines held where they are on the clean face, as spectra are aligned in practice. A measured spectrum counts from the sample's Fermi level, and so lies several eV lower, so it's the distances between the lines here, the substrate's included, that compare with one. A shift is this line less the other, so that a positive one is a higher binding energy. Its initial-state part is the change in the depth of the shell's Kohn–Sham level without a hole, and its final-state part is the rest, which is negative where the hole is better screened. Satellites, multiplets and vibrations are left out.", "method": "Plane-wave PAW DFT in VASP 6.6.1, in r²SCAN, HSE06 and PBEsol, all on that one structure, with a cutoff of 450 eV, real-space projectors, Gaussian smearing of 0.05 eV, the Γ point, and the Coulomb kernel cut off across the vacuum. The PAW files are H, O, Hf_sv_GW and As_GW. Each energy is the difference of two self-consistent total energies, with and without the hole (ΔSCF). The hole is spherical and has no spin, and the rest of the core is frozen. The runs have no spin. The electron leaves the slab. Our own classical correction turns the thin slab, with a hole in every cell, into a thick solid with one hole. It treats the hole as a charge in a layered dielectric (after Komsa and Pasquarello, Phys. Rev. Lett. 110, 095505, 2013), whose permittivity is the slab's own answer to a field in r²SCAN. With a hole the bands' fillings are held, with few or no empty bands, so VASP's warnings of too few bands and of their order are expected. The energy is minimised until a step gains under 3 meV, or for at most 16 steps (twice, if those still gain over 30), in PBEsol from the ground state's orbitals, and then in each other functional from the last one's. That aims at the state which grows out of the ground state, though where the hole pulls an empty level down, electrons can drift into it. Charges are Bader's, from critic2, and count the hole's own. They're only a rough guide to a shift, since a hole makes its atom's basin swell, and the border between two atoms of one element moves easily. So a species' gain of Bader electrons overstates what the hole draws from the slab, most of all where its atom is bonded to the surface. A bond here is a distance within about 0.4 Å of the sum of two covalent radii.", "scale": "The calculation gives only differences, so each functional is made to match one measured line of each element, which no shift depends on: As 3d5/2 at 41.7 eV from the Fermi level in arsenic (as given by the X-Ray Data Booklet), with HSE06 made to match r²SCAN on AsH3 gas instead; Hf 4f7/2 at 14.2 eV from the Fermi level in hafnium (as given by the X-Ray Data Booklet), with HSE06 made to match r²SCAN on HfCl4 gas instead; O 1s at 539.9 eV in H2O gas (as given by Ozaki et al., 2016). ", "known_errors": "Our lab check was on OH, water and small molecules on oxides, half of them on TiO₂. r²SCAN missed 14 measured shifts between two lines of one element in one sample by 0.30 eV on average, or 11% of their mean size (HSE06 by 0.31 eV and PBEsol by 0.29 eV), and by 1.1 at most, and had the right sign in 14 of the 14 of 0.2 eV or more. It missed 4 distances between lines of unlike elements by 0.34 eV on average, or 0.16% (HSE06 by 0.26 eV and PBEsol by 0.53 eV), and by 0.5 at most. That met our own marks. It had no case like this one, with such a species on this sort of substrate, so these values' errors may be larger. A transition metal's own line in a compound is less sure: r²SCAN missed 6 measured shifts of Ti, Cr, Fe and Co between gases by 0.45 eV on average, or 18% (HSE06 by 0.30 eV). The scale of As and Hf is set in a metallic crystal, and carries over to other materials less well. On such scales r²SCAN's binding energies of gases were off from measurements by -0.1 to +0.1 eV for Sn, -1.2 to -0.3 eV for Ti, -1.1 to -0.3 eV for Cr, +0.3 to +0.4 eV for Fe and +0.2 to +0.9 eV for Co (at most 0.3%), and no other element was tested. A distance between such a line and another element's has that error too, and shifts between like compounds should be surer. On the molecules by which we chose the PAW files, r²SCAN's shifts differed on average from those of all-electron PySCF, whose whole core relaxes, by 0.07 eV for As (3%; 3 molecules; 0.03 eV in the final-state part alone), 0.04 eV for Hf (2%; 3 molecules; 0.25 eV in the final-state part alone) and 0.03 eV for O (2%; 8 molecules; 0.05 eV in the final-state part alone). In tests on a few insulators and semiconductors, a line moved by 0.03 eV on average and 0.16 at most with the holes twice as far apart, at the same coverage (21 holes, in PBEsol); by 0.03 eV on average and 0.10 at most with a thicker slab (9 holes, in PBEsol); by 0.01 eV on average and 0.08 at most with a finer k-mesh (15 holes, in PBEsol); by 0.03 eV on average and 0.13 at most with a cutoff of 600 eV and exact projectors (9 holes, in r²SCAN). Between our thin slabs of one compound, the distance of the substrate's own lines from each other varies by up to about 0.4 eV (0.7 in SrTiO₃). No shift of a surface species from a free molecule was checked against measurements, and such a one also has the error of the face's vacuum level. The lines are for this coverage, and include the field of the species in the other cells. In three PBEsol tests outside metals, a quarter of the coverage moved a line by 0.14 to 0.37 eV, or 14 to 27% of the species' change to the vacuum level. A line also depends on its structure: bonds 0.02 Å shorter moved one molecule's Hf 4f by 0.22 eV.", "substrate": {"about": "Its own lines are of a hole on one atom near the clean slab's middle, which is only 5 Å under its outermost atoms, moved by their initial-state shifts to the mean of that element's atoms there.", "binding_energy_eV": {"Hf 4f7/2": {"r²SCAN": 21.33, "HSE06": 21.31, "PBEsol": 20.97}, "O 1s": {"r²SCAN": 535.2, "HSE06": 535.2, "PBEsol": 535.35}}, "standard_deviation_of_those_atoms'_levels_in_r²SCAN_eV": {"Hf": 0.05, "O": 0.21}, "electronic_permittivity_in_the_slab's_middle_in_r²SCAN": 4.5, "change_of_the_vacuum_level_from_the_clean_face's_in_r²SCAN_eV": -0.27}, "lines": [{"line": "As 3d5/2", "atom": "As1", "which_is": "As in AsH3, bonded to 3 H, and to Hf of the surface", "atoms_like_it_with_itself": 1, "bond_lengths_ang": {"H": [1.5, 1.5, 1.52], "surface Hf": [2.99]}, "height_over_the_clean_face's_outermost_heavy_atom_ang": 1.1, "binding_energy_eV": {"r²SCAN": 48.15, "HSE06": 48.2, "PBEsol": 48.02}, "shifts": [{"from": "free AsH3's As bonded to 3 H", "eV": {"r²SCAN": -0.8, "HSE06": -0.74, "PBEsol": -0.88}, "initial-state_part_in_r²SCAN_eV": 0.74, "final-state_part_in_r²SCAN_eV": -1.54}], "in_r²SCAN": {"bader_charge_without_and_with_the_hole_e": [0.72, 0.56], "species'_gain_of_bader_electrons_with_the_hole": 0.18, "correction_for_the_hole's_images_already_included_eV": 2.71}}, {"line": "Hf 4f7/2", "atom": "Hf2", "which_is": "surface Hf bonded to 6 O, and to As of the species", "atoms_like_it_with_itself": 1, "bond_lengths_ang": {"O": [2.02, 2.11, 2.13, 2.13, 2.17, 2.24], "species As": [2.99]}, "height_over_the_clean_face's_outermost_heavy_atom_ang": -1.9, "binding_energy_eV": {"r²SCAN": 21.43, "HSE06": 21.41, "PBEsol": 21.07}, "shifts": [{"from": "the substrate's own line", "eV": {"r²SCAN": 0.1, "HSE06": 0.1, "PBEsol": 0.1}, "initial-state_part_in_r²SCAN_eV": 0.09, "final-state_part_in_r²SCAN_eV": 0.01}], "in_r²SCAN": {"bader_charge_without_and_with_the_hole_e": [2.61, 2.72], "correction_for_the_hole's_images_already_included_eV": 2.3}}], "agreement_of_the_functionals": {"shifts_whose_sign_they_agree_on": 1, "shifts_whose_sign_they_disagree_on": 0, "other_shifts_within_0.1_eV_of_zero_in_one_or_more": 1, "their_mean_span": "0.07 eV, or 16% of the shifts' mean size"}, "clean_face's_top_atoms'_binding_energies_in_r²SCAN_eV": ["Hf bonded to 7 O, 1.9 Å deep: 21.28", "Hf bonded to 7 O, 2.2 Å deep: 21.59", "Hf bonded to 6 O, 1.9 Å deep: 21.52"], "structure": {"about": "In Å, with z along the outward normal. The atoms with lines are numbered, and the rest of the species and the slab's nearest atoms follow.", "cell_ang": [[11.87, 0.0, 0.0], [-4.945, 11.033, 0.0], [0.0, 0.0, 23.0]], "atoms": ["As1 0.00 0.00 0.00", "Hf2 -0.62 -0.04 -2.92", "H -0.90 0.82 0.90", "H 0.05 -1.19 0.91", "H 1.28 0.64 0.46", "O -0.56 -0.26 -4.93", "O 1.41 0.54 -2.85", "O 0.49 -1.85 -3.03", "O -1.86 -1.63 -2.23", "O -1.04 2.03 -2.40", "O -2.67 0.41 -3.69", "H -2.61 1.74 -0.52", "O 2.21 -1.83 -1.05", "H 3.03 -1.89 -0.55", "O 1.58 3.13 -1.69", "O -3.40 1.77 -1.06", "Hf 2.49 -1.31 -3.01", "Hf -2.33 0.54 -5.79", "Hf -3.64 -1.57 -3.29", "Hf -0.76 -3.46 -2.76", "H 1.44 -3.46 -1.30", "Hf -3.11 2.36 -2.99"]}, "run_times": ["the ground state of a slab in VASP, in PBEsol and then r²SCAN and then HSE06, with its answer to a field (130 atoms): 3,283 s on 16 vCPUs (AMD EPYC).", "a core hole of a slab in VASP, in PBEsol and then r²SCAN and then HSE06, 2 runs (130 atoms): 1,658 to 2,771 s each on 16 vCPUs (AMD EPYC, Intel Xeon)."]}